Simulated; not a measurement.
{"property": "capture of carriers at a defect's level", "host": "monoclinic HfO₂", "formula": "HfO2", "space_group": "P2_1/c", "defect": "Ba on a site of Hf", "symbol": "Ba_Hf", "level": "(+1/0)", "series": ["Capture at the levels of Ba_Hf in monoclinic HfO₂", "Capture at the (+1/0) level of Ba_Hf in monoclinic HfO₂, alone and with a neighbouring defect", "Capture at the (+1/0) level of defects on a site of Hf in monoclinic HfO₂", "Capture at the (+1/0) level of Ba on a cation's site, in several hosts"], "method": "Every value is calculated by DFT, and not measured, in our plane-wave PAW DFT code. Each is under its method's name: the screened hybrid HSE06; DD-r²SCAN, which is r²SCAN with a share of 1/ε∞ = 0.22 of unscreened exact exchange; the middle-range hybrid HISS; or plain r²SCAN, whose gap is too narrow. The cell has 144 sites, on r²SCAN's lattice, with one mean-value k-point and smooth cutoffs centred on 510 eV (HSE06 and HISS) and 540 eV (DD-r²SCAN and r²SCAN). Each charge's start came from a search of many sites, shapes and spins in r²SCAN and HSE06, on an earlier build. HSE06 relaxed those starts. To find two states that a downhill path joins, one charge's structure is then given the other charge and relaxed. Each method relaxed both states at those spins, and followed each along the line through the minima, with closed shells kept unpolarised. Lower electronic states were searched for at both minima's structures, and not at the other points. The points take a looser SCF tolerance than the default, which moved a test's energy by under 0.2 meV. Where the carrier leaves its orbital on the defect, the difference of the two curves is extended as a straight line. Levels have Kumagai and Oba's correction (Phys. Rev. B 89, 195205), and count from that method's own band edges. The ions beyond the cell are added, as a second vibration that a point charge displaces, to the relaxation energies, Huang–Rhys factors, light, barriers and cross-sections. Cross-sections follow Alkauskas, Yan and Van de Walle (Phys. Rev. B 90, 075202), on each method's anharmonic curves. All take HSE06's electron–phonon coupling with the bands within 26 meV of the edge, uncorrected for the cell's charge, and a point charge's Sommerfeld factor at HSE06's harmonic mean mass. That analysis is by our own code. There is no spin–orbit coupling, dispersion term, vibrational entropy or narrowing of the gap by vibrations.", "lab_check": {"result": "This kind missed most of the marks that were set before it was compared with measurements. Only its levels passed. The figures are HSE06's, mostly for Si, Ge and GaN, and no gate oxide or silicon nitride was checked.", "levels": "Passed in HSE06 and DD-r²SCAN, and missed in the other two. 55 of 57 were found, and missed by 0.13 eV on average (10% of the gap), and by up to 0.67. DD-r²SCAN's missed by 0.13, HISS's by 0.18 and r²SCAN's by 0.28. Differences within a host missed by 0.14 eV, which is 90% of their mean size, though those over 0.2 eV had the right sign in 93% of pairs. The only three in oxides (Ga₂O₃ and ZnO) were all about 0.4 eV too shallow (34 to 71% of their depth). HSE06's gaps of GaN and AlN are 8% too narrow, and the other hybrids' 5 to 16% too wide. Oxides' gaps may be further off.", "relaxation_energies": "Missed. 20 were too large by 0.17 eV on average (53% of the measured mean), as an offset and not a factor, and the other hybrids' were larger still. In GaN about 0.07 eV of that comes from how the measured ones are defined. Changes within a host were good to 28%, and those over 0.1 eV had the right sign in 96% of pairs. Ten phonon energies were 37% too low, largely as they leave out the ions beyond the cell.", "light": "Missed. All 16 energies were too low, by 0.45 eV on average (17%; DD-r²SCAN's missed by 12% and HISS's by 11%) and by up to 1.3 in ZnO, though changes over 0.2 eV within a host all had the right sign. Ten widths in GaN were within 11% on average, but their order was unreliable.", "cross_sections": "Missed badly. 30 of 44 got a value. The 16 that release under three times their relaxation energy were off by a median factor of 10, and by up to 10⁵. The other 14 were off by a median factor of about 6,000, and by up to 10¹⁰ or more, nearly all too low, as were all 7 at attractive centres.", "barriers": "Missed. The cross-sections' own had a value for only 11, which missed by 0.02 eV on average, or as much as their size. Of the 16 classical barriers on the curves, 8 were under 0.1 eV, and the rest were 0.12 to 2.3 eV. So a high barrier or a small cross-section here doesn't show that the real capture is slow."}, "known_error": "A random sample, of 69 levels of 25 defects, was repeated in HSE06 in a cell about twice as large, at one k-point. In gaps over 2 eV the levels moved by 0.3% of the gap on average, the relaxation energies by 1.5% of their mean and the barriers by 5% of theirs. In narrower gaps those were 1.3%, 7% and 27%, the last mostly in a few cases. Cross-sections typically moved under twofold, but at worst by over 10⁵ (in Ge). By the later, fuller set of those repeats, about one in nine distances between the minima, and one in seven Huang–Rhys factors, moved by 10% or more. Searching 26 crossings in all coordinates changed their barriers by about 20% of their mean, and lowered 5 by over 0.1 eV. In a small cell, VASP's HSE06 repeated 172 sums of the two relaxation energies to 0.3% of their mean in the wider gaps, and to 0.5% in the narrower. In one more it ended in another electronic state, and was 55% higher. A barrier that rests on an extended curve is rough. Searching 61 defects again, with three times the random moves, found a lower state at 7 of their 183 stable charges (4%).", "definitions": "Q is the mass-weighted distance along the straight line from the higher charge's minimum (x = 0) to the lower's (x = 1). A charge's relaxation energy is its energy at the other's structure above its own minimum. Its phonon energy is from the cell's curvature along Q about that minimum, and its Huang–Rhys factor counts the phonons in its relaxation. A barrier on the curves is the least classical energy at which the two states meet, with the carrier at its band's edge. Tunnelling or a crossing off the line can make a real activation energy far lower, and a repulsive centre's field adds to it. Marcus's is (released − λ)²/4λ, for the mean relaxation energy λ, where the two are within twofold. A capture is inverted if it releases more than the final charge's relaxation energy. Light's energies are vertical ones, between the level and that band's edge. They're given where they lie in the gap and both charges keep the carrier on the defect, and don't show that it glows. A width is at half height, for a Gaussian. It takes one vibration along the line for all those in the cell, and so is narrower than they would give wherever soft and stiff ones both take part. A cross-section is for direct capture by many phonons alone, into one final structure, and is the coefficient over √(3kT/m), with the density-of-states mass. It leaves out capture through excited or hydrogen-like states, other vibrations, Auger capture and light, so a real one can be far larger. The carrier is taken to be in its band, though many oxides trap holes by themselves. A host's atom between the sites, with an empty site beside it, has sometimes just swung aside by about 1 Å, with its bonds whole. A small v is a vacancy.", "notes_with_values_in_HSE06_unless_they_name_another_method": ["In this host HSE06 traps a hole with no defect, about 0.11 eV from its band's edge. So a defect binds one only by as much as its level is deeper than that."], "band_gap_eV": {"HSE06": 5.72, "DD-r²SCAN": 6.58, "HISS": 6.58, "r²SCAN": 4.59}, "level_above_valence_band_eV": {"HSE06": 0.73, "DD-r²SCAN": 1.2, "HISS": 1.21, "r²SCAN": 0.14}, "distance_between_the_minima_u½Å": {"HSE06": 2.99, "DD-r²SCAN": 2.98, "HISS": 2.99, "r²SCAN": 2.7}, "longest_move_of_an_atom_Å": {"HSE06": 0.31, "DD-r²SCAN": 0.29, "HISS": 0.29, "r²SCAN": 0.25}, "part_of_each_relaxation_energy_from_ions_beyond_the_cell_eV": 0.28, "states": [{"charge": 1, "net_spin_μB": 1, "structure_in_HSE06": "One O lies between the sites, with 1 O at 1.45 Å, 3 Hf at 2.08 to 2.82 Å and 1 Ba at 2.71 Å. One Ba lies 0.54 Å from a 7-fold site of Hf, with 8 O at 2.38 to 3.05 Å. A 3-fold site of O is empty, 1.16 Å from the O and 1.57 Å from the Ba. Those two atoms are 2.71 Å apart.", "relaxation_is_a_rough_one_from_an_extended_curve_in": "HSE06, DD-r²SCAN and r²SCAN", "relaxation_energy_eV": {"HSE06": 1.06, "DD-r²SCAN": 1.22, "HISS": 1.32, "r²SCAN": 0.72}, "phonon_energy_meV": {"HSE06": 30, "DD-r²SCAN": 31, "HISS": 32, "r²SCAN": 24}, "Huang_Rhys_factor": {"HSE06": 30.0, "DD-r²SCAN": 34.0, "HISS": 36.0, "r²SCAN": 21.0}}, {"charge": 0, "net_spin_μB": 0, "structure_in_HSE06": "One O lies between the sites, with 1 O at 1.44 Å, 3 Hf at 2.08 to 2.81 Å and 1 Ba at 2.70 Å. One Ba lies 0.58 Å from a 7-fold site of Hf, with 8 O at 2.34 to 3.04 Å. A 3-fold site of O is empty, 1.20 Å from the O and 1.52 Å from the Ba. Those two atoms are 2.70 Å apart.", "relaxation_energy_eV": {"HSE06": 1.42, "DD-r²SCAN": 1.44, "HISS": 1.48, "r²SCAN": 1.15}, "phonon_energy_meV": {"HSE06": 32, "DD-r²SCAN": 33, "HISS": 34, "r²SCAN": 31}, "Huang_Rhys_factor": {"HSE06": 38.0, "DD-r²SCAN": 38.0, "HISS": 38.0, "r²SCAN": 31.0}}], "electron_capture": {"reaction": "Ba_Hf(+1) + e⁻ → Ba_Hf(0)", "centre": "attractive", "energy_released_eV": {"HSE06": 4.99, "DD-r²SCAN": 5.38, "HISS": 5.37, "r²SCAN": 4.44}, "barrier_rests_on_an_extended_curve_in": "HSE06 and r²SCAN", "barrier_on_the_curves_eV": {"DD-r²SCAN": "over 2.5", "HISS": "over 2.5"}, "Marcus's_barrier_eV": {"HSE06": "over 2.5", "DD-r²SCAN": "over 2.5", "HISS": "over 2.5", "r²SCAN": "over 2.5"}, "emitted_light_eV": {"HSE06": 3.56, "DD-r²SCAN": 3.94, "HISS": 3.88, "r²SCAN": 3.3}, "its_width_at_0_K_eV": {"HSE06": 0.6, "DD-r²SCAN": 0.59, "HISS": 0.59, "r²SCAN": 0.57}, "doubts_on_the_cross_section": "In HSE06 the capture releases over three times its relaxation energy, where one vibration gives far too little, and other routes usually take over. An attractive centre often captures much faster through its hydrogen-like states.", "direct_multiphonon_cross_section_at_300_K_cm²": {"HSE06": "under 1e-24", "DD-r²SCAN": "under 1e-24", "HISS": "under 1e-24", "r²SCAN": "under 1e-24"}, "in_HSE06": {"coupling_eV_per_u½Å": 0.0069, "coupling_taken_at": "Ba_Hf(+1)", "Sommerfeld_factor_at_300_K": 10.0}}, "hole_capture": {"reaction": "Ba_Hf(0) + h⁺ → Ba_Hf(+1)", "centre": "neutral", "energy_released_eV": {"HSE06": 0.73, "DD-r²SCAN": 1.2, "HISS": 1.21, "r²SCAN": 0.14}, "barrier_rests_on_an_extended_curve_in": "HSE06, DD-r²SCAN and r²SCAN", "barrier_on_the_curves_eV": {"HSE06": 0.03, "DD-r²SCAN": 0.0, "HISS": 0.0}, "Marcus's_barrier_eV": {"HSE06": 0.05, "DD-r²SCAN": 0.0, "HISS": 0.01, "r²SCAN": 0.17}, "absorbed_light_that_frees_the_carrier_eV": {"HSE06": 2.16, "DD-r²SCAN": 2.64, "HISS": 2.69, "r²SCAN": 1.29}, "doubts_on_the_cross_section": "A value over 1.4e-14 cm² passes what s-wave scattering allows at 300 K, so it only shows that the capture is very fast.", "direct_multiphonon_cross_section_at_300_K_cm²": {"HSE06": 2.4e-14, "DD-r²SCAN": 6.8e-14, "HISS": 6.3e-14, "r²SCAN": 5.8e-16}, "its_range_among_the_hybrids_in_decades": 0.5, "in_HSE06": {"coupling_eV_per_u½Å": 0.046, "coupling_taken_at": "Ba_Hf(+1)", "Sommerfeld_factor_at_300_K": 1.0, "coefficient_at_300_K_cm³_per_s": 1.6e-07, "cross_section_cm²": {"150 K": 3e-14, "450 K": 2.1e-14}, "its_activation_energy_near_300_K_eV": -0.01}}, "agreement_between_methods": {"the_level_lies": {"in the gap's lower half": "HSE06, DD-r²SCAN, HISS and r²SCAN"}, "the_lower_barrier_on_the_curves_is": {"the hole's": "HSE06, DD-r²SCAN, HISS and r²SCAN"}, "the_electron's_capture_is": {"inverted": "HSE06, DD-r²SCAN, HISS and r²SCAN"}, "the_hole's_capture_is": {"not inverted": "HSE06, DD-r²SCAN, HISS and r²SCAN"}, "range_of_λ_among_the_hybrids_as_percent_of_its_mean": 12}, "atoms_in_HSE06": {"orbital_that_takes_the_carrier": "By Löwdin's projections at x = 0.5 and one k-point, which can make like atoms differ, it has 55% on O4 (mostly p) and 16% on O14 (mostly p), and 5% on the half of the atoms that is furthest from the defect.", "bonds_and_near_distances_that_change_most_Å_from_+1_to_0": ["O4–O14 2.30 → 2.65", "Hf3–O4 2.257 → 2.047", "Hf4–O4 2.076 → 1.943", "O12–Ba1 3.394 → 3.514", "Hf4–O15 2.160 → 2.262", "Hf4–O16 2.098 → 2.174", "Hf5–O14 2.175 → 2.099"], "columns": "atom | place at x = 0, in Å from the defect's middle | move to x = 1, in Å | moments at x = 0 and 1, in μB | Bader charges likewise", "nearest_atoms": ["O1 | 1.13 -0.46 0.40 | 0.03 -0.01 0.01 | 0.00 0.00 | -0.77 -0.77", "Ba1 | -1.21 0.64 -0.41 | 0.01 -0.06 0.03 | 0.05 0.00 | 1.60 1.58", "O2 | 2.43 -0.49 1.04 | 0.03 0.00 0.00 | 0.00 0.00 | -0.74 -0.74", "Hf1 | 1.28 -2.02 -0.98 | 0.01 0.00 0.00 | 0.00 0.00 | 2.73 2.73", "Hf2 | 0.80 0.57 2.22 | 0.01 0.02 -0.01 | 0.00 0.00 | 2.72 2.71", "O3 | -2.48 -0.76 -1.86 | -0.01 -0.01 -0.01 | 0.01 0.00 | -1.38 -1.38", "O4 | -0.58 2.92 -0.77 | 0.10 -0.19 -0.21 | 0.65 0.00 | -0.92 -1.34", "O5 | -0.86 1.53 1.93 | 0.00 0.01 0.02 | 0.00 0.00 | -1.33 -1.33", "O6 | -2.82 -0.79 0.96 | -0.04 -0.03 0.02 | 0.01 0.00 | -1.38 -1.39", "O7 | -2.78 2.02 -2.01 | -0.04 -0.02 0.01 | 0.00 0.00 | -1.39 -1.39", "O8 | 0.37 -0.94 -2.49 | 0.01 0.00 -0.01 | 0.00 0.00 | -1.38 -1.39", "O9 | 1.86 2.05 0.76 | 0.00 -0.01 0.01 | 0.00 0.00 | -1.41 -1.41", "O10 | 2.80 -0.62 -1.70 | 0.00 -0.01 0.00 | 0.00 0.00 | -1.42 -1.42", "O11 | -0.36 -1.05 2.63 | 0.00 0.01 -0.01 | 0.00 0.00 | -1.36 -1.37", "O12 | -0.07 1.55 -3.47 | 0.03 -0.01 -0.08 | 0.01 0.00 | -1.37 -1.37", "Hf3 | -1.23 3.15 -2.91 | 0.04 -0.05 0.05 | 0.00 0.00 | 2.76 2.77", "Hf4 | 1.39 3.56 -0.69 | -0.13 -0.01 -0.03 | 0.00 0.00 | 2.74 2.74", "O13 | -4.74 -0.97 -2.58 | -0.01 0.00 0.00 | 0.00 0.00 | -1.35 -1.35", "O14 | 0.08 5.00 -0.03 | 0.05 0.11 0.03 | 0.21 0.00 | -1.24 -1.35", "O15 | 2.40 4.57 0.94 | 0.00 0.00 0.02 | 0.00 0.00 | -1.41 -1.41", "O16 | 2.88 4.65 -1.69 | -0.01 -0.01 0.00 | 0.00 0.00 | -1.40 -1.41", "Hf5 | 0.78 5.63 1.93 | 0.00 0.01 -0.01 | 0.01 0.00 | 2.76 2.76"]}, "curves_in_HSE06": {"columns": "x | Q in u½Å | the cell's energy in eV above its own minimum, of Ba_Hf(+1) | of Ba_Hf(0). Brackets mark a point that the curve leaves out, as one charge's electrons are changing their state there or before it, and a dash one that wasn't obtained.", "points": ["-1.60 | -4.79 | 2.608 | (7.480)", "-1.19 | -3.55 | 1.407 | 5.412", "-0.79 | -2.35 | 0.606 | 3.632", "-0.40 | -1.18 | 0.150 | 2.219", "0.00 | 0.00 | 0.000 | 1.139", "0.25 | 0.75 | 0.057 | 0.640", "0.50 | 1.49 | 0.218 | 0.284", "0.75 | 2.24 | 0.455 | 0.071", "1.00 | 2.99 | (0.674) | 0.000", "1.35 | 4.04 | (0.865) | 0.138", "1.73 | 5.18 | – | 0.596", "2.13 | 6.36 | – | 1.395", "2.55 | 7.61 | – | 2.594"]}, "host_crystal": {"primitive_cell_Å": ["5.1136 0.0000 -0.0068", "0.0000 5.1816 0.0000", "-0.8647 0.0000 5.2237"], "supercell_matrix": [[-1, 2, -1], [1, 2, 1], [2, -1, -1]], "nearest_image_Å": 12.4, "means_over_directions_in_r²SCAN": {"optical_permittivity": 4.55, "static_permittivity": 17.6, "mean_longitudinal_optical_phonon_meV": 83}, "masses_of_one_band_and_valley_in_HSE06": {"electron": {"density_of_states": 1.6, "harmonic_mean": 1.3}, "hole": {"density_of_states": 3.1, "harmonic_mean": 2.7}}}, "run_times": ["HSE06 relaxation and search for lower electronic states in our DFT code, 3 runs (144 atoms): 32 to 45 s each on one H200.", "HSE06 in our DFT code: both charges' relaxations, the points of both curves, and the searches for lower electronic states (144 atoms): 258 s on one H200.", "HSE06 relaxation of the perfect supercell, and band edges in the primitive cell, in our DFT code (144 atoms): 19 s on one H200.", "HSE06 electron–phonon couplings with the band edges in our DFT code (144 atoms): 157 s on one H200.", "DD-r²SCAN in our DFT code: both charges' relaxations, the points of both curves, and the searches for lower electronic states (144 atoms): 278 s on one H200.", "DD-r²SCAN relaxation of the perfect supercell, and band edges in the primitive cell, in our DFT code (144 atoms): 17 s on one H200.", "HISS in our DFT code: both charges' relaxations, the points of both curves, and the searches for lower electronic states (144 atoms): 308 s on one H200.", "HISS relaxation of the perfect supercell, and band edges in the primitive cell, in our DFT code (144 atoms): 49 s on one H200.", "r²SCAN in our DFT code: both charges' relaxations, the points of both curves, and the searches for lower electronic states (144 atoms): 656 s on 32 vCPUs (AMD EPYC).", "r²SCAN relaxation of the perfect supercell, and band edges in the primitive cell, in our DFT code (144 atoms): 20 s on 32 vCPUs (AMD EPYC)."]}